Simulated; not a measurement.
{"formula": "GdFeO3", "space_group": "Pnma", "property": "a calculation that gave no result", "of": "the optical frequencies, with the atoms that move in each", "method": {"name": "lattice dynamics at Γ, starting from the crystal as relaxed in vdW-DF3-opt2", "program": "VASP 6.6.1", "in_general": "The harmonic frequencies at the zone centre of the primitive cell are calculated in the ground state's own method and magnetic order, for a metal or an insulator. They leave out the longitudinal shift, anharmonicity and the rest of the zone, so they can't show that a crystal is stable. Against 15 or more crystals' measurements, r²SCAN's and HSE06's highest frequency was typically 2 or 3% off, more if soft. Our DFT code gives the force constants, or VASP the forces on displaced atoms, from which our own scripts take them. The scripts impose the crystal's symmetry and the acoustic sum rule, and find the modes."}, "notes": ["Its times may leave out other runs that it had begun."], "structure": {"cell": {"a": 5.645, "b": 7.616, "c": 5.307}, "sites": [["Gd", "4c", 0.0689, 0.25, 0.4818], ["Fe", "4a", 0, 0, 0], ["O", "4c", 0.4661, 0.25, 0.604], ["O", "8d", 0.1965, 0.5535, 0.6944]], "relaxed_in": "vdW-DF3-opt2", "starting_structure": "a measured one from the Crystallography Open Database"}, "notes_on_the_results": {"notes": ["It was stopped before it finished."]}, "run_times": {"this_calculation": ["VASP, vdW-DF3-opt2 forces in one displaced cell for Γ phonons, 13 runs (20 atoms, 180 k-points, spin-polarised): 57 min to 3.9 h each on 16 vCPUs (AMD EPYC), summing to 32 h.", "VASP, vdW-DF3-opt2 forces in one displaced cell for Γ phonons, unfinished (20 atoms, 180 k-points, spin-polarised): 4.0 h on 16 vCPUs (AMD EPYC).", "Together these used 576 vCPU-hours."]}}